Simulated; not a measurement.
{"series": "cyclo[C(CHCH)CCHCHCH]*, on the clean faces of conductors", "what_changes": "the face", "about": "These values are gathered from the members' own records, and the series may have further members that aren't given here. A pair of members is compared in the methods that have both. The methods disagree on it if two put it in opposite orders, each by more than any stated margin, and it's otherwise too close to tell if one is within that margin. Signs are counted likewise. A percentage is null where the mean size is within the margin. Agreement between methods doesn't show that they're right.", "quantities": [{"quantity": "the energy of 7 CH4(g) → cyclo[C(CHCH)CCHCHCH]* + 11.5 H2(g), in eV", "methods_and_checks": ["Plane-wave PAW DFT. rev-vdW-DF2 made the structures and vibrations, from starts that learned potentials proposed, and r²SCAN+rVV10, optB88-vdW and RPBE are single points on those structures. optB88-vdW is close kin to rev-vdW-DF2, so their agreement shows little, and RPBE has no dispersion, so it binds large fragments too weakly. A star marks what is adsorbed. Each fragment is alone in its cell on a clean face, where a film that grows is crowded and rough. Energies are electronic, with no zero-point energy unless they say so. Against 9 binding energies of H, O and small molecules on Ru, Rh and Ir, derived from measurements, the mean absolute error was 0.33 eV (29% of the mean size) in rev-vdW-DF2, 0.49 (43%) in r²SCAN+rVV10, 0.33 (29%) in optB88-vdW and 0.29 (25%) in RPBE. In rev-vdW-DF2, all of them were too strong. RPBE's error is mostly that of NH₃ and two alkanes, which it binds too weakly or not at all. In rev-vdW-DF2, 7 differences between them of over 0.2 eV (0.61 on average) were 25% off, and 100% had the right sign. So rev-vdW-DF2 missed our pass mark (0.2 eV and 25%, with differences under 50% off and 85% right in sign). Trends between faces are barely tested. No measured case had a halogen, a precursor or a large ligand, or was on Mo or a compound."], "members": [{"member": "Ir(211)", "rev-vdW-DF2": 5.85, "r²SCAN+rVV10": 6.41, "optB88-vdW": 6.19, "RPBE": 8.77}, {"member": "Rh(211)", "rev-vdW-DF2": 6.07, "r²SCAN+rVV10": 6.69, "optB88-vdW": 6.32, "RPBE": 9.04}], "agreement": {"margin": 0.05, "all methods but RPBE": {"on_each_member's_sign": {"agree": 2, "disagree": 0}, "on_each_pair's_order": {"agree": 1, "disagree": 0}}, "all methods": {"on_each_member's_sign": {"agree": 2, "disagree": 0}, "on_each_pair's_order": {"agree": 1, "disagree": 0}}, "r²SCAN+rVV10 against rev-vdW-DF2": {"on_each_member's_sign": {"agree": 2, "disagree": 0}, "on_each_pair's_order": {"agree": 1, "disagree": 0}, "mean_difference": 0.59, "mean_absolute_difference_as_percent_of_the_mean_size": 9.9, "mean_absolute_difference_in_changes_between_members_as_percent_of_their_mean_size": 27.3}, "optB88-vdW against rev-vdW-DF2": {"on_each_member's_sign": {"agree": 2, "disagree": 0}, "on_each_pair's_order": {"agree": 1, "disagree": 0}, "mean_difference": 0.295, "mean_absolute_difference_as_percent_of_the_mean_size": 4.9, "mean_absolute_difference_in_changes_between_members_as_percent_of_their_mean_size": 40.9}, "RPBE against rev-vdW-DF2": {"on_each_member's_sign": {"agree": 2, "disagree": 0}, "on_each_pair's_order": {"agree": 1, "disagree": 0}, "mean_difference": 2.94, "mean_absolute_difference_as_percent_of_the_mean_size": 49.4, "mean_absolute_difference_in_changes_between_members_as_percent_of_their_mean_size": 22.7}}}]}